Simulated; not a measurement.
{"formula": "Na3CuSe2", "space_group": "R-3c", "property": "orbital make-up of the electronic states", "method": {"name": "r²SCAN+rVV10, with Löwdin's projections of the states", "program": "our DFT code", "known_error": "In our tests on 61 crystals, our DFT code and VASP agreed within 0.05 eV on a centre and 1 point on a share nine times in ten, but another choice of orbitals often changes a share by 10 to 60% of itself, and typically moves a centre by 0.1 eV, or by 0.3 for an early metal's d and 0.7 for a metal's p."}, "notes": ["Our DFT code projects the states on free atoms' orbitals, made orthogonal by Löwdin's method, and our own script averages over energy, so counts and shares are approximate.", "A shell's centre is the mean energy of the middle 80% of its filled states, over all its element's atoms, and its marks are the means around their 10% and 90% points. Its count includes its share of the bonds, so a formally empty shell has one too.", "Energies are from the valence-band top, and states are counted down to −12 eV, or −17 for Se 4p. A shell may have gaps between its marks, so its centre is a mean and needn't be a level. Weight in a distant band can pull a mark far out, and the centre too.", "The shares of the highest filled and the lowest empty state are means over any states that are degenerate with them. Those within 0.3 eV can differ, since a flatter band nearby can outweigh that state.", "These states are calculated without spin–orbit coupling, which would split Se 4p.", "The remaining notes are on the crystal's structure and ground state.", "r²SCAN+rVV10 puts Cu's and Ag's filled d levels too high, so such a compound's gap is typically 0.6 to 1.1 eV too narrow, and can close."], "caution": "Some of these results are doubtful; see the notes after them.", "structure": {"cell": {"a": 7.78, "c": 16.779}, "sites": [["Na", "18e", 0.2836, 0, 0.25], ["Cu", "6b", 0, 0, 0], ["Se", "12c", 0, 0, 0.1331]], "relaxed_in": "r²SCAN+rVV10", "starting_structure": "a calculated one from the Alexandria database"}, "values": {"filled_shells": {"Cu 3d": {"electrons_per_atom": 9.8, "centre_eV": -1.48, "lower_mark_eV": -2.6, "upper_mark_eV": -0.5}, "Se 4p": {"electrons_per_atom": 5.2, "centre_eV": -1.69, "lower_mark_eV": -3.2, "upper_mark_eV": -0.3}}, "shares_within_0.3_eV_of_the_valence_band_top_percent": {"Se 4p": 62, "Cu 3d": 35, "the rest": 3}, "shares_within_0.3_eV_of_the_conduction_band_bottom_percent": {"Se 4p": 11, "Cu 3d": 11, "the rest": 78}, "shares_of_the_highest_filled_state_percent": {"Se 4p": 68, "Cu 3d": 31, "the rest": 1}, "shares_of_the_lowest_empty_state_percent": {"Cu 3d": 13, "Se 4p": 7, "the rest": 80}}, "ground_state": {"method": "r²SCAN+rVV10", "program": "our DFT code", "energy_above_hull_meV_per_atom": 42, "magnetic_order": "none"}, "notes_on_the_results": {"notes": ["The rest of the states lies in shells that aren't named, such as most elements' outer s, or in no orbital, as between the atoms. At the conduction-band bottom it is so large that the named shells are a poor description. Most metals' empty p shells aren't projected on, so their neighbours' counts and shares take in part of that weight."]}, "run_times": {"this_property": ["Our DFT code, r²SCAN+rVV10 single point with density of states (12 atoms, 4×4×4 k-mesh, 9×9×9 k-mesh for the density of states): 26 s on 16 vCPUs (Intel Xeon)."]}}